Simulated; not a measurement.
{"material": "amorphous SiO₂/largely crystalline HfO₂ with an oxide layer of Po, at 10.9×10¹⁴ cations/cm²", "family": "thinner and thicker dipole layers between amorphous silica and largely crystalline hafnia", "design": {"dopant": "Po", "codopant": null, "share": 50, "cations": 12}, "added_cations_1e14_per_cm2": {"Po": 10.88}, "method": "Learned potentials made this structure. NEP89 quenched the two films, and PET-MAD relaxed them, and then, with every mass set to 25 u, melted the middle of the stack at 5000 K, held it at 3200 K for 4.5 ps, cooled it to 1400 K in 9 ps and then to 100 K, and relaxed it. r²SCAN at 500 eV (PAW, Γ point, dipole correction) then relaxed it for up to 12 steps, towards 0.12 eV/Å. Atoms tagged 0 stayed where the potentials put them, and those tagged 2 moved as one body. The undoped stacks' and crystalline oxides' values were calculated beforehand in the DFT code, with the same PAW files. A threshold shift is the vacuum step of a blank, which is the same stack with a layer of HfO₂, less this stack's. The blank's layer has as many cations as this one. What HSE06 adds to the blank is taken from a blank with eight. No cell was tested for whether bonds still join the silica to the hafnia.", "check_against_measurements": "At this dose the method failed its check. With La, Al and Y, mean shifts from the blank were 0.37 V off, where predicting no shift gives 0.29, though the three came out in the measured order. From the stack with no layer, which wasn't the check's zero, they were 0.20 V off. The measured values were interpolated or scaled from other doses, and the other elements and quantities are unchecked at this one. No measured shift was compared for Po.", "limits": "There is no silicon channel, gate metal or fixed charge, and the layer was put at the interface by hand. The potentials have no explicit long-range electrostatics. PET-MAD's energies favour large dipoles more than r²SCAN's do, so it probably exaggerates differences between layers. The slab's free faces can set its gap. The melt's height is fixed by an assumed volume for each oxide, which the added thickness mostly repeats.", "note": "This is one small glass. Its step scatters from glass to glass by 0.6 to 1.2 V, depending on the layer, so only the mean of many is a prediction. A state's shares are as the DFT code divides it among the atoms, and another division would give other shares.", "zero_of_the_shifts": "The blank only adds HfO₂ to HfO₂, which should shift nothing, yet its vacuum step lies 0.41 ± 0.05 V from that of the stack with no layer, for an unknown cause. So the zero of these shifts is unsure by about that much, and those from the blank were mostly more negative than the measured ones.", "threshold_shift_of_all_cells_V": {"mean": -0.994, "standard_error": 0.062, "cells": 125, "mean_from_the_stack_with_no_layer": -0.578}, "r2SCAN": {"vacuum_step_hafnia_less_silica_eV": -0.462, "slab_gap_eV": 2.217, "highest_filled_state_shares": {"O": 0.95, "Si": 0.0, "Hf": 0.05, "Po": 0.0}, "lowest_empty_state_shares": {"O": 0.46, "Si": 0.01, "Hf": 0.03, "Po": 0.49}, "threshold_shift_V": -1.609, "largest_force_left_eV_per_angstrom": 0.399, "dopants": {"Po": {"effective_coordination_number": 3.89, "oxygen_bond_angstrom": 2.102, "share_of_its_oxygens_on_Si": 0.31, "share_of_its_oxygens_on_Hf": 0.51}}, "Si_O_Si_bridges": 42, "oxygens_on_one_Si": 12, "O_O_bonds": 0}, "structure_from_the_learned_potentials": {"cell_angstrom": [10.5, 10.5, 31.0], "elements": "O O O Si O O Si Si O O O O O O Si O O Si Si O O O Si O O Si Si Si Si O O O Si Si O O O O O O O O O Si O Si O O O O O O Si Si Si O Si O Si O Si O O Si O Si Si O O O O O O O Hf Hf O O O Hf O O O Hf O Hf Hf O O O O Hf O Hf O O Hf O Hf O Hf O O Hf O Hf O O O O O O Hf O O O O Hf Hf Hf O O O O O Hf O Hf O O O Hf Hf Hf O O Hf O Hf O O O O O O O O Po O O O O O Po O Po O O O Po O Po O O Po Po O Po O O O O O O O Po Po O Po Po", "tags": "010101000100110001111001111100000010100001110011001100111000000011110011212111122111122221111111211112222122122221112211222111121211211221221121111111111111111111111111111111111111", "positions_angstrom": [[1.491, 1.993, 8.715], [2.634, 4.074, 10.245], [9.067, 2.102, 5.209], [6.844, 0.081, 11.489], [9.126, 8.83, 7.366], [2.798, 5.658, 12.22], [10.117, 4.784, 8.09], [3.852, 3.66, 6.378], [1.049, 8.034, 7.433], [5.323, 8.365, 9.994], [8.272, 7.332, 5.366], [5.706, 0.946, 7.936], [7.458, 2.267, 9.513], [0.193, 10.242, 8.67], [5.2, 6.271, 6.992], [8.322, 10.027, 5.171], [3.523, 3.583, 7.938], [0.632, 0.94, 9.627], [3.71, 4.632, 11.346], [9.618, 6.363, 11.823], [6.853, 9.197, 12.276], [2.605, 4.09, 5.465], [10.39, 8.672, 8.369], [8.64, 4.012, 15.391], [7.55, 6.129, 10.294], [4.078, 1.741, 11.67], [8.464, 2.341, 10.787], [8.849, 5.334, 10.794], [1.323, 4.971, 5.84], [8.034, 4.657, 5.562], [4.728, 7.453, 5.986], [4.507, 6.543, 8.44], [7.152, 0.854, 8.687], [3.943, 8.838, 6.282], [2.833, 7.562, 10.132], [4.949, 4.838, 6.288], [9.949, 4.865, 9.67], [9.481, 3.463, 7.386], [6.614, 1.457, 5.49], [8.233, 0.871, 7.468], [0.058, 4.29, 5.1], [7.181, 10.282, 9.885], [0.727, 7.274, 15.368], [4.022, 7.91, 9.104], [1.112, 4.947, 7.468], [1.286, 8.006, 5.821], [9.933, 1.814, 10.322], [3.702, 1.779, 10.081], [4.82, 10.1, 5.856], [6.773, 6.34, 7.253], [8.482, 6.804, 14.445], [10.237, 7.902, 9.787], [9.26, 3.594, 5.769], [5.319, 1.043, 6.345], [2.825, 2.845, 9.196], [4.035, 7.919, 12.521], [7.249, 0.008, 16.07], [9.29, 6.03, 7.451], [9.034, 8.709, 5.742], [0.013, 8.662, 5.092], [8.076, 6.075, 6.37], [2.578, 8.879, 5.432], [1.52, 6.485, 5.343], [8.101, 0.973, 5.845], [2.499, 6.392, 17.239], [2.793, 7.243, 11.738], [10.333, 7.795, 11.426], [1.298, 7.681, 12.084], [3.565, 8.89, 7.861], [4.25, 2.17, 5.949], [1.452, 0.248, 10.854], [3.045, 1.167, 12.804], [6.966, 5.407, 25.201], [0.053, 5.904, 19.966], [4.254, 5.644, 25.301], [6.482, 7.088, 19.332], [3.804, 3.027, 18.683], [7.815, 8.975, 15.993], [5.007, 9.694, 17.852], [4.37, 1.741, 25.34], [8.278, 0.292, 25.343], [1.84, 9.543, 13.896], [8.966, 0.418, 20.17], [4.442, 9.878, 21.475], [3.604, 4.352, 16.124], [7.035, 7.334, 24.515], [1.472, 3.6, 23.732], [5.332, 7.357, 25.734], [0.052, 3.524, 25.32], [0.63, 8.573, 19.271], [6.29, 0.282, 21.728], [3.939, 5.007, 18.035], [2.458, 6.874, 22.225], [10.084, 1.416, 21.389], [8.579, 1.359, 22.907], [4.813, 3.538, 21.346], [9.628, 9.114, 25.136], [3.185, 8.683, 20.324], [3.704, 5.441, 21.553], [9.809, 9.17, 12.124], [7.158, 10.44, 19.825], [8.094, 8.092, 25.908], [8.381, 6.217, 23.37], [9.244, 5.144, 24.895], [5.761, 1.99, 23.908], [3.154, 2.369, 20.641], [2.784, 2.15, 24.259], [4.964, 5.431, 23.486], [0.775, 10.242, 21.846], [2.4, 5.056, 24.738], [3.048, 0.033, 25.5], [8.553, 9.047, 23.426], [6.456, 3.912, 23.753], [1.197, 2.066, 20.14], [3.357, 9.336, 23.163], [2.399, 3.872, 21.985], [10.327, 6.804, 25.381], [4.243, 8.97, 24.97], [7.818, 4.572, 17.374], [9.971, 5.716, 15.218], [4.701, 3.691, 25.815], [5.562, 0.051, 25.461], [8.089, 3.331, 24.799], [6.476, 2.054, 19.478], [10.396, 7.304, 22.047], [9.308, 5.624, 21.594], [7.482, 4.079, 22.082], [9.455, 1.836, 24.678], [7.175, 6.591, 17.129], [0.276, 0.386, 25.288], [9.874, 3.598, 21.02], [6.471, 3.978, 20.36], [6.898, 0.151, 23.835], [1.236, 8.417, 21.154], [7.875, 5.728, 20.023], [2.947, 7.384, 25.196], [1.757, 0.254, 23.767], [4.297, 3.313, 12.139], [1.364, 6.861, 23.989], [5.868, 8.805, 23.567], [0.5, 1.895, 23.203], [0.076, 5.068, 23.283], [0.906, 8.83, 24.104], [3.208, 0.957, 22.009], [6.502, 3.17, 16.499], [7.939, 1.268, 11.918], [4.208, 0.745, 19.758], [6.898, 3.298, 14.54], [8.313, 1.022, 15.321], [1.334, 2.747, 16.982], [8.504, 3.842, 11.465], [4.698, 7.038, 18.251], [3.257, 0.906, 15.828], [6.07, 7.2, 11.508], [7.256, 0.42, 17.671], [5.057, 1.439, 17.938], [8.092, 8.565, 19.035], [5.967, 8.752, 20.312], [10.448, 10.059, 17.02], [0.344, 4.057, 19.218], [5.426, 0.856, 11.77], [3.874, 10.08, 14.387], [6.011, 4.771, 18.466], [0.451, 1.628, 14.815], [2.585, 6.448, 15.204], [9.976, 1.514, 16.602], [3.618, 8.424, 15.759], [6.747, 7.287, 15.254], [2.902, 5.163, 19.723], [6.204, 5.195, 14.497], [1.176, 4.735, 14.778], [8.912, 3.421, 18.523], [4.968, 5.495, 10.858], [9.635, 5.604, 17.126], [5.45, 5.977, 20.726], [9.749, 8.283, 17.824], [3.342, 8.578, 18.045], [5.859, 0.287, 15.328], [2.31, 2.82, 15.225], [0.647, 0.181, 12.783]]}, "structure_after_r2SCAN": {"cell_angstrom": [10.5, 10.5, 31.0], "elements": "O O O Si O O Si Si O O O O O O Si O O Si Si O O O Si O O Si Si Si Si O O O Si Si O O O O O O O O O Si O Si O O O O O O Si Si Si O Si O Si O Si O O Si O Si Si O O O O O O O Hf Hf O O O Hf O O O Hf O Hf Hf O O O O Hf O Hf O O Hf O Hf O Hf O O Hf O Hf O O O O O O Hf O O O O Hf Hf Hf O O O O O Hf O Hf O O O Hf Hf Hf O O Hf O Hf O O O O O O O O Po O O O O O Po O Po O O O Po O Po O O Po Po O Po O O O O O O O Po Po O Po Po", "tags": "010101000100110001111001111100000010100001110011001100111000000011110011212111122111122221111111211112222122122221112211222111121211211221221121111111111111111111111111111111111111", "positions_angstrom": [[1.491, 1.993, 8.715], [2.609, 4.084, 10.218], [9.067, 2.102, 5.209], [6.854, 0.099, 11.456], [9.126, 8.83, 7.366], [2.774, 5.695, 12.135], [10.117, 4.784, 8.09], [3.852, 3.66, 6.378], [1.049, 8.034, 7.433], [5.324, 8.428, 9.936], [8.272, 7.332, 5.366], [5.706, 0.946, 7.936], [7.331, 2.286, 9.514], [0.212, 10.215, 8.778], [5.2, 6.271, 6.992], [8.322, 10.027, 5.171], [3.523, 3.583, 7.938], [0.567, 1.012, 9.652], [3.712, 4.71, 11.247], [9.702, 6.263, 11.864], [6.75, 9.261, 12.298], [2.605, 4.09, 5.465], [10.39, 8.672, 8.369], [8.216, 4.372, 14.863], [7.605, 6.205, 10.339], [4.164, 1.849, 11.585], [8.396, 2.38, 10.73], [8.852, 5.326, 10.789], [1.323, 4.971, 5.84], [8.034, 4.657, 5.562], [4.728, 7.453, 5.986], [4.507, 6.543, 8.44], [7.152, 0.854, 8.687], [3.943, 8.838, 6.282], [2.816, 7.599, 10.082], [4.949, 4.838, 6.288], [9.944, 4.848, 9.672], [9.481, 3.463, 7.386], [6.614, 1.457, 5.49], [8.233, 0.871, 7.468], [0.058, 4.29, 5.1], [7.245, 10.268, 9.869], [0.265, 7.593, 14.899], [4.032, 7.923, 9.08], [1.112, 4.947, 7.468], [1.286, 8.006, 5.821], [9.828, 1.948, 10.138], [3.702, 1.797, 10.032], [4.82, 10.1, 5.856], [6.773, 6.34, 7.253], [7.945, 7.1, 13.903], [10.244, 7.815, 9.75], [9.26, 3.594, 5.769], [5.319, 1.043, 6.345], [2.809, 2.854, 9.174], [4.024, 7.957, 12.457], [6.963, 0.348, 15.684], [9.29, 6.03, 7.451], [9.034, 8.709, 5.742], [0.013, 8.662, 5.092], [8.076, 6.075, 6.37], [2.578, 8.879, 5.432], [1.52, 6.485, 5.343], [8.101, 0.973, 5.845], [1.978, 6.605, 16.929], [2.79, 7.286, 11.678], [10.324, 7.737, 11.383], [1.295, 7.748, 12.051], [3.565, 8.89, 7.861], [4.25, 2.17, 5.949], [1.215, 0.493, 11.058], [3.158, 1.411, 12.75], [6.714, 5.791, 24.759], [-0.408, 6.347, 19.311], [4.002, 6.028, 24.859], [6.164, 7.413, 18.871], [3.458, 3.338, 18.241], [7.406, 9.284, 15.551], [4.589, 10.052, 17.292], [4.119, 2.125, 24.898], [8.026, 0.676, 24.901], [1.581, 9.852, 13.748], [8.742, 0.824, 19.668], [4.231, 10.229, 21.079], [3.278, 4.668, 15.727], [6.784, 7.718, 24.072], [1.22, 3.984, 23.29], [5.081, 7.741, 25.292], [-0.2, 3.908, 24.878], [0.453, 8.983, 18.974], [6.072, 0.636, 21.278], [3.589, 5.328, 17.653], [2.215, 7.225, 21.805], [9.819, 1.813, 20.956], [8.322, 1.756, 22.451], [4.528, 3.89, 20.908], [9.377, 9.498, 24.694], [2.959, 9.048, 19.949], [3.447, 5.786, 21.158], [9.602, 9.015, 12.032], [6.927, 10.801, 19.406], [7.843, 8.476, 25.465], [8.13, 6.601, 22.928], [8.993, 5.528, 24.452], [5.51, 2.375, 23.465], [2.866, 2.712, 20.228], [2.533, 2.534, 23.816], [4.713, 5.815, 23.044], [0.498, 10.669, 21.431], [2.148, 5.44, 24.296], [2.797, 0.417, 25.058], [8.302, 9.432, 22.983], [6.204, 4.296, 23.31], [0.924, 2.447, 19.676], [3.077, 9.678, 22.706], [2.122, 4.226, 21.528], [10.076, 7.188, 24.938], [3.992, 9.355, 24.528], [7.5, 4.884, 16.938], [9.524, 6.037, 14.608], [4.45, 4.075, 25.373], [5.31, 0.436, 25.018], [7.838, 3.715, 24.357], [6.243, 2.425, 19.049], [10.16, 7.656, 21.551], [9.041, 6.015, 21.139], [7.214, 4.489, 21.625], [9.204, 2.22, 24.235], [6.745, 6.884, 16.683], [0.025, 0.77, 24.846], [9.611, 4.015, 20.548], [6.184, 4.322, 19.93], [6.646, 0.535, 23.392], [1.04, 8.841, 20.858], [7.558, 5.994, 19.459], [2.696, 7.768, 24.754], [1.506, 0.638, 23.325], [4.424, 3.433, 11.991], [1.112, 7.246, 23.547], [5.617, 9.189, 23.125], [0.245, 2.294, 22.756], [-0.192, 5.437, 22.804], [0.654, 9.214, 23.661], [2.975, 1.309, 21.58], [6.141, 3.525, 16.038], [8.004, 1.248, 11.864], [3.969, 1.07, 19.333], [6.463, 3.679, 14.079], [8.156, 1.274, 15.037], [0.957, 3.136, 16.641], [8.412, 3.859, 11.443], [4.332, 7.365, 17.83], [2.958, 1.276, 15.655], [6.041, 7.255, 11.451], [6.928, 0.696, 17.286], [4.752, 1.773, 17.541], [7.872, 8.817, 18.65], [5.664, 9.132, 19.782], [10.112, 10.126, 16.625], [0.086, 4.439, 18.749], [5.498, 0.967, 11.644], [3.598, 10.429, 14.277], [5.654, 5.065, 18.032], [0.196, 1.791, 14.553], [2.127, 6.823, 14.919], [9.742, 1.617, 16.366], [3.213, 8.581, 15.522], [6.332, 7.684, 14.879], [2.6, 5.543, 19.342], [5.729, 5.526, 13.933], [0.738, 4.96, 14.409], [8.761, 3.733, 17.925], [4.934, 5.611, 10.756], [9.184, 6.006, 16.516], [5.17, 6.347, 20.295], [9.6, 8.346, 17.66], [3.018, 8.921, 17.733], [5.622, 0.788, 14.893], [1.936, 3.233, 14.902], [0.107, 0.202, 12.804]]}, "run_times": ["melt and quench of 2 cells with the learned potential PET-MAD, 64 runs (180 atoms): 2,282 to 5,614 s each on 4 vCPUs (AMD EPYC, Intel Xeon).", "r²SCAN relaxation, 125 runs (180 atoms): 620 to 2,383 s each on 16 vCPUs (AMD EPYC, Intel Xeon).", "HSE06 single point, 4 runs (180 atoms): 995 to 1,113 s each on 16 vCPUs (AMD EPYC)."]}